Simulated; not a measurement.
{"formula": "CdC10N2H8I2", "space_group": "Cmmm", "property": "dielectric response", "method": {"name": "r²SCAN perturbation theory for the field, and r²SCAN+rVV10 finite displacements for the vibrations, at 0 K", "program": "dft"}, "notes": ["Harmonic stretches of bonds to H lie several per cent above the real ones.", "Any group that turns in the real crystal, and would add to the static permittivity, is held here in one orientation.", "The indices and the reflectance, at normal incidence, hold well below the gap and above the vibrations, and the polarisability is by Clausius and Mossotti's relation. A single permittivity is a mean over directions, and the single index and the reflectance follow from the mean electronic permittivity. The principal indices are listed lowest first, and the birefringence is their spread.", "Tensors have x along a and y in the plane of a and b, and a Born tensor is that of the atom at its site's listed position, with a row for each direction of the field. An element's sites are numbered in the structure's order.", "The listed frequencies are harmonic, at Γ and transverse, with each degenerate set given once, and a negative one is imaginary. Stability away from Γ wasn't calculated.", "The values leave out spin–orbit coupling.", "The remaining notes are on the crystal's structure and ground state.", "The gap in r²SCAN+rVV10 is typically 20 to 30% too narrow, by our tests.", "With spin–orbit coupling a gap in r²SCAN+rVV10 is usually too narrow, so it needn't be nearer the real one than the gap without."], "caution": "Some of these results are doubtful; see the notes after them.", "structure": {"cell": {"a": 11.78, "b": 13.044, "c": 4.134}, "sites": [["N", "4g", 0.1993, 0, 0], ["H", "8p", 0.0841, 0.3344, 0], ["H", "8p", 0.2077, 0.1576, 0], ["Cd", "2a", 0, 0, 0], ["C", "4g", 0.4373, 0, 0], ["C", "8p", 0.1249, 0.4087, 0], ["C", "8p", 0.2422, 0.4122, 0], ["I", "4j", 0, 0.1659, 0.5]], "relaxed_in": "r²SCAN+rVV10", "starting_structure": "a measured one from the Crystallography Open Database"}, "values": {"static_permittivity": 4.97, "electronic_permittivity": 3.45, "ionic_permittivity": 1.52, "refractive_index": 1.86, "principal_refractive_indices": [1.716, 1.867, 1.978], "birefringence": 0.262, "reflectance_below_the_gap": 0.09, "electronic_polarisability_Å3_per_formula_unit": 34.1, "static_permittivity_tensor": [[4.91, 0, 0], [0, 4.24, 0], [0, 0, 5.75]], "electronic_permittivity_tensor": [[3.91, 0, 0], [0, 3.48, 0], [0, 0, 2.94]], "born_charges_e": [{"site": "N", "mean": -0.86, "tensor": [[-1.46, 0, 0], [0, -0.57, 0], [0, 0, -0.54]]}, {"site": "H1", "mean": 0.15, "tensor": [[0.07, -0.03, 0], [-0.01, 0.14, 0], [0, 0, 0.24]]}, {"site": "H2", "mean": 0.12, "tensor": [[0.14, 0.06, 0], [0.08, 0.02, 0], [0, 0, 0.19]]}, {"site": "Cd", "mean": 2.63, "tensor": [[2.71, 0, 0], [0, 2.26, 0], [0, 0, 2.92]]}, {"site": "C1", "mean": 0.28, "tensor": [[0.6, 0, 0], [0, 0.2, 0], [0, 0, 0.03]]}, {"site": "C2", "mean": -0.28, "tensor": [[-0.67, 0.1, 0], [0.44, -0.04, 0], [0, 0, -0.13]]}, {"site": "C3", "mean": 0.24, "tensor": [[0.59, 0.19, 0], [-0.41, 0.15, 0], [0, 0, -0.02]]}, {"site": "I", "mean": -1.19, "tensor": [[-0.76, 0, 0], [0, -1.29, 0], [0, 0, -1.52]]}], "infrared_active_frequencies_cm-1": [60, 78, 90, 92, 124, 150, 176, 236, 460, 640, 692, 746, 803, 968, 1026, 1060, 1092, 1158, 1239, 1302, 1367, 1441, 1519, 1567, 1639, 3167, 3168, 3191, 3205], "permittivity_that_each_adds": [0.23, 0.22, 0.02, 0.64, 0.21, 0.01, 0.07, 0.01, 0.03, 0.02, 0.0, 0.0, 0.02, 0.0, 0.0, 0.0, 0.0, 0.0, 0.0, 0.0, 0.0, 0.0, 0.0, 0.0, 0.01, 0.0, 0.0, 0.0, 0.0], "other_optical_frequencies_cm-1": [-25, 42, 52, 64, 86, 94, 133, 255, 369, 376, 389, 434, 564, 669, 740, 785, 839, 855, 856, 963, 977, 982, 1033, 1114, 1127, 1278, 1307, 1315, 1370, 1462, 1554, 1598, 1642, 3166, 3169, 3191, 3204], "highest_polar_longitudinal_frequency_cm-1": 3205}, "ground_state": {"method": "r²SCAN+rVV10", "program": "dft", "energy_above_hull_meV_per_atom": 194, "magnetic_order": "none"}, "notes_on_the_results": {"notes": ["Light that passes straight through the layers has indices of 1.716 and 1.978, which differ by 0.262.", "For a field straight across the layers the static permittivity is 4.24. Of the 1.52 that the ions add to the mean permittivity, 0.64 comes from the vibration at 92 cm⁻¹ (kinetic energy 46% I, 34% Cd and 18% C), 0.23 from that at 60 cm⁻¹ (50% C and 44% Cd) and 0.22 from that at 78 cm⁻¹ (51% I, 29% Cd and 16% C).", "The lowest optical vibration's kinetic energy is 76% C and 24% H, and the highest one's 92% H.", "The lowest frequency is too near zero to tell whether the crystal would distort, since for such a vibration a real one under 60 cm⁻¹ can't be told from an imaginary one.", "By site, the lowest vibration's kinetic energy is 42% C2, 34% C3 and 14% H1.", "The structure's symmetry forbids piezoelectricity."], "on_the_method": {"known_error": "In our tests against measurements, in r²SCAN, electronic permittivities of main-group and closed-shell compounds were typically 4% too high (65 crystals), and static ones under 20 were 4% off (85, mostly measured at room temperature), but no tested crystal was molecular or hydrogen-bonded."}}, "run_times": {"this_property": ["r²SCAN+rVV10 finite-difference Γ-point phonons with their ground state (23 atoms, 48 k-points): 1.7 min on 16 vCPUs (AMD EPYC).", "r²SCAN DFPT permittivity and Born charges with their ground state (23 atoms, 48 k-points, further k-points of its own for the field's response): 31 s on 16 vCPUs (AMD EPYC).", "Together these used 36 vCPU-minutes."]}}